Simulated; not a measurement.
{"formula": "AgGaSe2", "space_group": "I-42d", "property": "relaxed structure and ground state", "method": {"name": "HSEsol", "program": "dft", "in_general": "The crystal is relaxed with density functional theory in a plane-wave PAW code, using HSEsol, a hybrid of PBEsol with a quarter of exact exchange at short range, with spin. DFT starts from a learned potential's guess (PET-MAD or PET-OMat) where that lies near the starting structure, and from the starting structure too where the guess goes far. A few collinear magnetic orders are tried wherever a moment survives, and the relaxation keeps the starting symmetry unless such an order lowers it. All this is at 0 K, for perfectly ordered crystals, without zero-point energy, spin–orbit coupling, a Hubbard U or long-range dispersion forces. Here r²SCAN relaxes each crystal first and searches its magnetic orders. HSEsol then relaxes it again on a coarser k-mesh, and its energy is corrected to the usual mesh by the change that r²SCAN shows between the two. In HSE06, where we tested it, that leaves an error of about 2 meV per atom in an insulator, and up to 20 in a metal. Where both functionals give a crystal no moments and a gap of over 0.15 eV, and r²SCAN shows that the coarser mesh displaces its structure, that is corrected in the same way.", "caveats": ["HSEsol keeps HSE06's screening length, which HSE06's authors chose partly by its agreement with 13 solids' measured band gaps, and this crystal may have been among them."]}, "values": {"volume_Å3_per_atom": 24.15, "density_g_per_cm3": 5.77, "formation_energy_eV_per_atom": -0.565, "band_gap_eV": 1.35, "least_direct_gap_eV": 1.35, "magnetic_order": "none"}, "structure": {"cell": {"a": 5.941, "c": 10.95}, "sites": [["Ag", "4a", 0, 0, 0], ["Ga", "4b", 0, 0, 0.5], ["Se", "8d", 0.2807, 0.25, 0.125]], "relaxed_in": "HSEsol", "starting_structure": "a measured one from the Crystallography Open Database", "before_relaxation": {"space_group": "I-42d", "cell": {"a": 5.973, "c": 10.88}, "sites": [["Ag", "4a", 0, 0, 0], ["Ga", "4b", 0, 0, 0.5], ["Se", "8d", 0.27, 0.25, 0.125]]}}, "measured": ["Measured at an unlisted temperature: a = 5.973 Å and c = 10.880 Å (Hahn et al., Zeitschrift für anorganische und allgemeine Chemie, 1953; COD 1509351). The relaxed volume is 0.4% smaller. In the measured cell, the relaxed fractional coordinates put every atom within 0.07 Å of its measured place."], "notes_on_the_results": {"notes": ["Relaxed AgGaSe₂: space group I-42d, 8 atoms in the primitive cell, 24.15 Å³ per atom, 5.77 g/cm³", "Neighbours: Ag has 4 Se at 2.62 Å [AgSe₄ tetrahedron, angles 106 to 117°]. Ga has 4 Se at 2.40 Å [GaSe₄ tetrahedron]. Se has 2 Ga at 2.40 Å and 2 Ag at 2.62 Å.", "Formation energy: −0.565 eV per atom, from fcc Ag (space group Fm-3m), α-Ga (space group Cmce) and trigonal Se (space group P3_121).", "Magnetism: no moments. No lower state with moments came from a search in r²SCAN, or from a start with high spins in HSEsol.", "r²SCAN had relaxed the crystal to 24.87 Å³ per atom.", "Band gap (HSEsol): 1.35 eV, direct, at Γ. On this structure r²SCAN's gap is 0.91 eV, and direct."]}, "run_times": {"this_calculation": ["r²SCAN single point, 5 runs (8 atoms): from 12 s (200 k-points) to 30 s (75 k-points, spin-polarised) on 4 vCPUs (Intel Xeon), summing to 95 s.", "r²SCAN relaxation (8 atoms, 5×5×5 k-mesh, 4 steps): 30 s on 4 vCPUs (Intel Xeon 6975P-C).", "HSEsol single point, 5 runs (8 atoms, 75 k-points): from 49 s to 5.0 min (spin-polarised) on 16 vCPUs (Intel Xeon), summing to 9.2 min.", "PBEsol+U single point (8 atoms, 16 k-points, spin-polarised): 12 s on 4 vCPUs (Intel Xeon Platinum 8488C).", "HSEsol relaxation (8 atoms, 75 k-points, 4 steps): 2.0 min on 16 vCPUs (Intel Xeon).", "r²SCAN single point with band energies, 2 runs (8 atoms, 147 k-points): 17 s (bands at 3 k-points) and 47 s (bands at 70 k-points) on 4 vCPUs.", "HSEsol single point with band energies (8 atoms, 75 k-points, bands at 1 k-point): 74 s on 16 vCPUs (Intel Xeon).", "Together these used 3.5 vCPU-hours."]}}